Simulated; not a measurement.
{"formula": "Sc2TeS2", "space_group": "Immm", "property": "point defect", "of": {"defect": "S vacancy"}, "method": {"name": "r²SCAN+rVV10 supercell at one k-point, searched from several starting structures in PBEsol, corrected for its size, and set against HSE06's band edges", "program": "VASP 6.6.1, with our DFT code for the band edges and the permittivity, and pydefect 0.10.1 for the correction", "known_error": "Seven anion vacancies' levels were 0.6 eV from measured ones on average; formation energies were 0.5 eV off for Schottky and Frenkel pairs, nearly all in halides, and a like calculation of neutral oxygen vacancies was 0.8 eV off."}, "notes": ["Charges from +2 to 0 were calculated, in a supercell of 50 atoms whose images lie 10.9 Å apart. There, at one mean-value k-point, away from Γ, VASP relaxed five defect structures with PBEsol, and then, with r²SCAN+rVV10, the best at each charge that the defect held. A relaxation stops, often at its first step in the second functional, once it is predicted to gain under 4 meV more in the first or 8 meV in the second, and that gain is counted. One that runs out of steps may have up to 50 meV left. The size correction (after Kumagai and Oba) uses a static permittivity of 17 to 24 by axis.", "The remaining notes are on the crystal's structure and ground state.", "Without spin–orbit coupling, a narrow gap in r²SCAN+rVV10 of a compound of Sb, Te, Hg or Tl can be too wide as well as too narrow."], "caution": "Some of these results are doubtful; see the notes after them.", "structure": {"cell": {"a": 3.9, "b": 5.079, "c": 12.531}, "sites": [["Sc", "4i", 0, 0, 0.1707], ["Te", "2b", 0, 0.5, 0.5], ["S", "4j", 0.5, 0, 0.3044]], "relaxed_in": "r²SCAN+rVV10", "starting_structure": "a calculated one, made by putting other elements into a structure from the Materials Project or the Crystallography Open Database and relaxing it with the learned potential PET-OMat"}, "values": {"host_band_gap_eV": 1.53, "stable_charges": [2, 1, 0], "further_charges_may_be_stable": true, "transition_levels": [{"charges": "+2/+1", "above_valence_band_eV": 0.86, "below_conduction_band_eV": 0.66}, {"charges": "+1/0", "above_valence_band_eV": null, "below_conduction_band_eV": null}], "formation_energy_with_fermi_level_at_valence_band_top_eV": {"+2": 0.45, "+1": 1.31, "0": 2.54}, "formation_energy_with_fermi_level_in_mid_gap_eV": 1.98, "growth_for_these_energies": {"favours_the_defect": "most", "chemical_potentials_from_elements_at_0_K_eV": {"S": -1.83}, "in_equilibrium_with": ["the phases into which the crystal would decompose, in its place", "solid Sc₂S₃ from the Materials Project", "solid Sc₃S₄ (structure by analogy)"]}, "opposite_growth": {"chemical_potentials_from_elements_at_0_K_eV": {"S": -1.29}, "in_equilibrium_with": ["the phases into which the crystal would decompose, in its place", "elemental Te", "solid Sc₂S₃ from the Materials Project", "solid Sc₂Te₃ from the Materials Project"], "adds_to_formation_energy_eV": 0.54}, "unpaired_electrons": {"+2": 0, "+1": 1, "0": 0}, "capture_of_a_carrier": {"charge_before": 1, "captures": "hole", "zero_phonon_line_eV": 0.86, "relaxation_energy_eV": 0.51, "mean_phonon_energy_meV": 27, "huang_rhys_factor": 19.0, "classical_barrier_to_nonradiative_capture_eV": 0.06, "emission_peak_if_radiative_eV": null, "emission_width_at_300_K_eV": null}}, "ground_state": {"method": "r²SCAN+rVV10", "program": "our DFT code", "energy_above_hull_meV_per_atom": 25, "magnetic_order": "none"}, "notes_on_the_results": {"notes": ["Aligned by the mean electrostatic potential, HSE06's valence-band top lies 0.19 eV below r²SCAN+rVV10's, and its conduction-band bottom 0.28 eV above r²SCAN+rVV10's, whose gap is 1.05 eV with the supercell's settings. These values leave out spin–orbit coupling, which narrows the ground state's gap by 0.08 eV. Unless it is said below, a deep level stays put while those edges move, so its depth changes by that edge's shift.", "It isn't clear whether one of its orbitals shifts with a band edge from r²SCAN to HSE06, which leaves its donor level and its acceptor level unsettled.", "At a charge of +2, its 4 nearest Sc (at first 2.57 Å away) move about 0.3 Å outwards. At a charge of +1, with one unpaired electron and 78% of the atoms' spin on four Sc, its 4 nearest Sc (at first 2.57 Å away) move about 0.15 Å outwards. At a charge of 0, its 4 nearest Sc (at first 2.57 Å away) move about 0.05 Å outwards.", "These energies put the crystal 25 meV per atom above its competing phases of other formulas, which is within the functional's error, so it is taken as level with them, which narrows the chemical potentials' range or fixes them.", "At a charge of +1 the defect can capture a hole from the valence-band top, which frees 0.86 eV. The atoms then move, by 3.1 amu^½ Å in mass-weighted distance, and give 0.51 eV to phonons, so the emission peaks at 0.36 eV. Of that relaxation, 0.14 eV is the correction for the cell's size, mostly for the ions' polarisation beyond it. The motion and its forces are only those within the cell. By the forces that set off that motion, the phonons' mean energy is 27 meV, and so the Huang–Rhys factor is 19. That makes the band 0.27 eV wide at half its height in the cold, and 0.40 eV at 300 K. The two states' parabolas cross 0.06 eV up, which is the classical barrier to capture without light. Any error in HSE06's gap passes into these energies. Stiff modes rule the phonons' mean energy, so the Huang–Rhys factor is a lower bound. By these energies so much of what the capture frees goes to phonons that it would hardly give light, so its peak and width are only for information. In our tests in GaN, this method's emission peaks were 0.15 to 0.9 eV too low.", "No run was made at a negative charge, since the search stops where PBEsol shows no level of the defect's own for more electrons, so such a state isn't ruled out.", "These numbers aren't settled, and are only for information. Counted from the valence-band top, the runs put the level (+1/0) at 1.22 eV."]}, "run_times": {"this_property": ["Our DFT code, r²SCAN single point, 2 runs (5 atoms): 5 s (72 k-points) and 12 s (320 k-points) on 4 vCPUs (AMD EPYC).", "Our DFT code, r²SCAN single point with band energies, 3 runs (5 atoms, 72 k-points): from 7 s (bands at 12 k-points) to 46 s (bands at 109 k-points) on 4 vCPUs, summing to 61 s.", "Our DFT code, HSE06 single point with band energies (5 atoms, 144 k-points, bands at 6 k-points): 1.8 min on 16 vCPUs (Intel Xeon).", "Our DFT code, r²SCAN single point with band energies (5 atoms, 243 k-points, bands at 4 k-points): 4 s on 4 vCPUs (AMD EPYC 9R45).", "Our DFT code, r²SCAN DFPT Γ-point phonons, permittivity and Born charges with their ground state (5 atoms, 144 k-points, 576-point k-mesh for the density and further k-points of its own for the field's response): 1.9 min on 4 vCPUs (Intel Xeon Platinum 8375C).", "pydefect, finite-size charge corrections, 7 runs: 2 to 3 s each on 4 vCPUs, summing to 16 s.", "Its runs, timed or not, include those on the perfect crystal, and any on an element, but not those behind its hull of competing phases."]}}